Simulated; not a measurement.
{"formula": "Sr2ZnO3", "space_group": "Pnma", "property": "self-trapping of a carrier as a small polaron", "of": {"carrier": "electron"}, "method": {"name": "r²SCAN supercell at one k-point, searched from several distortions in PBEsol, with the carrier's self-interaction avoided by taking its energy from an orbital of the distorted, neutral cell and its forces from a run with a twentieth of it", "program": "VASP 6.6.1, with our DFT code for the permittivities", "known_error": "In 34 cases in oxides and halides, of which only three were free holes, it agreed with measurement on whether a carrier traps itself."}, "notes": ["A starting distortion around a single atom was calculated for Sr and Zn, and for no other element.", "Only a few of the crystal's bonds and sites were distorted, so a trap elsewhere isn't ruled out.", "The remaining notes are on the crystal's structure and ground state.", "The gap in r²SCAN is typically 20 to 30% too narrow, by our tests."], "values": {"trapping_energy_eV": 0.0}, "structure": {"cell": {"a": 7.222, "b": 3.485, "c": 13.917}, "sites": [["Sr", "4c", 0.0912, 0.25, 0.2175], ["Sr", "4c", 0.2196, 0.25, 0.9514], ["Zn", "4c", 0.1121, 0.25, 0.6248], ["O", "4c", 0.0197, 0.25, 0.4], ["O", "4c", 0.1655, 0.25, 0.7667], ["O", "4c", 0.363, 0.25, 0.5711]], "relaxed_in": "r²SCAN", "starting_structure": "a guess, made by putting other elements into another crystal's structure, and relaxing or resizing it with learned potentials"}, "ground_state": {"method": "r²SCAN", "program": "our DFT code", "energy_above_hull_meV_per_atom": 6, "magnetic_order": "none"}, "notes_on_the_results": {"notes": ["The supercell has 96 atoms, and its images lie 10.0 Å apart. In that cell, at one mean-value k-point, away from Γ, VASP relaxed four starting distortions with PBEsol, in which none bound the electron, and then the likeliest of them with r²SCAN. In r²SCAN, at that k-point, the undistorted cell's lowest empty orbital is 48% on O, 33% on Zn and 19% on Sr, counting only what lies within spheres about the atoms, which would miss much of it if it is s-like.", "No self-trapped electron was found. From the likeliest starting structure it spread too far to count as localised in both functionals, even when the forces that it exerts on the atoms were artificially increased. So the trapping energy is given as 0. A large polaron, wider than the cell, isn't ruled out."]}, "run_times": {"this_property": ["Our DFT code, r²SCAN single point (24 atoms, 30 k-points): 18 s on 4 vCPUs (AMD EPYC).", "Our DFT code, r²SCAN DFPT Γ-point phonons, permittivity and Born charges with their ground state (24 atoms, 30 k-points, further k-points of its own for the field's response): 78 s on 16 vCPUs (AMD EPYC)."]}}